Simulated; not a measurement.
{"formula": "ScPdPtSn", "space_group": "F-43m", "property": "plasma frequency and Fermi velocity", "method": {"name": "r²SCAN", "program": "The DFT code and BoltzTraP2 26.3.1", "known_error": "In our tests on 28 metals, its plasma frequencies missed the measured ones by 13% in the median and were mostly too high, most of all in the magnets Fe and FeSn, at 1.7 and 2.6 times the measured."}, "notes": ["BoltzTraP2 interpolated the bands from 256 irreducible k-points. The sums over the Fermi surface are at 300 K, without spin–orbit coupling. The plasma frequency is Drude's, unscreened. All electrons are taken to have one mean free path λ, which isn't calculated. Correlations that make electrons heavier are left out."], "structure": {"cell": {"a": 6.549}, "sites": [["Sc", "4a", 0, 0, 0], ["Pd", "4c", 0.25, 0.25, 0.25], ["Pt", "4d", 0.75, 0.75, 0.75], ["Sn", "4b", 0.5, 0.5, 0.5]], "relaxed_in": "r²SCAN", "starting_structure": "a calculated one from the Alexandria database"}, "values": {"plasma_frequency_eV": 5.05, "rms_fermi_velocity_1e5_m_per_s": 6.46, "resistivity_times_mean_free_path_1e-16_ohm_m2": 12.9}, "ground_state": {"method": "r²SCAN", "program": "dft", "energy_above_hull_meV_per_atom": 21, "magnetic_order": "none"}, "notes_on_the_results": {"notes": ["On their own k-mesh, these sums have 0.41 states per eV and atom at the Fermi level."]}, "run_times": {"this_property": ["r²SCAN single point with band energies, 5 runs (4 atoms, 9×9×9 k-mesh): from 7 s (bands at 45 k-points) to 16 s (bands at 320 k-points) on 4 vCPUs (AMD EPYC), summing to 57 s.", "BoltzTraP2, band interpolation and Boltzmann transport, 3 runs (4 atoms, 4 bands): from 8 s (256 irreducible k-points) to 10 s (45 irreducible k-points) on 4 vCPUs (AMD EPYC), summing to 27 s.", "Together these used 5.6 vCPU-minutes."]}}